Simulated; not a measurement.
{"formula": "CsYbSe2", "space_group": "P6_3/mmc", "property": "band gap", "method": {"name": "HSE06, without phonons or spin–orbit coupling", "program": "dft", "known_error": "We have no test on such magnets, and in our tests on 44 magnetic insulators of 3d metals HSE06 missed the measured gap by 0.7 eV on average."}, "notes": ["Whether the gap is direct is judged in the zone of the magnetic cell, which is twice as large as the crystal's primitive cell and folds its bands.", "HSE06 with spin–orbit coupling isn't set up here for magnets.", "Spin–orbit coupling, which is left out, splits a partly filled f shell, and may change this gap markedly.", "The remaining notes are on the crystal's structure and ground state.", "r²SCAN binds trivalent Yb too weakly, by about 0.6 eV for each Yb atom beyond its usual error, and divalent YbCl₂ by 0.4, in our tests against measurement. It also puts Yb's filled 4f levels too high, which narrows the gap of a compound of divalent Yb or closes it.", "r²SCAN+rVV10 can give a metal moments that are too large, or that the real one lacks, and can choose the wrong order."], "caution": "The crystal's structure or ground state is in some doubt; see the notes after the results.", "structure": {"cell": {"a": 4.2, "c": 16.443}, "sites": [["Cs", "2c", "1/3", "2/3", 0.25], ["Yb", "2a", 0, 0, 0], ["Se", "4f", "1/3", "2/3", 0.5915]], "relaxed_in": "r²SCAN+rVV10", "starting_structure": "a measured one from the Crystallography Open Database"}, "values": {"band_gap_eV": 1.62, "gap_type": "indirect", "least_direct_gap_eV": 1.71, "band_gap_with_spin_orbit_eV": null, "sizes_of_the_largest_moments_within_atomic_spheres_μB": {"Yb": 0.96}}, "ground_state": {"method": "r²SCAN+rVV10", "program": "dft", "energy_above_hull_meV_per_atom": 1, "band_gap_eV": 0.0, "band_gap_with_spin_orbit_eV": 0.0, "magnetic_order": "antiferromagnetic"}, "notes_on_the_results": {"notes": ["The structure was relaxed as a metal's, since r²SCAN+rVV10 leaves it no gap.", "The remaining notes are on the crystal's structure and ground state.", "With an open 4f shell on Yb, the crystal may really have a gap: in our tests r²SCAN left none in NaYbS₂, to which HSE06 gave 2.2 eV."]}, "run_times": {"this_property": ["HSE06 single point with band energies, 2 runs (16 atoms, 30 k-points, spin-polarised): 14 min (bands at 4 k-points) and 16 min (bands at 7 k-points) on 32 vCPUs (AMD EPYC)."]}}